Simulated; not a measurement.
{"defect": "a vacancy of As", "place": "7.6 Å into the GaAs from interface 1, the upper cation-terminated (001) face of GaAs under HfO₂", "stack": "HfO₂ on Ga-terminated GaAs(001)", "series": ["the As vacancy in a stack of HfO₂ on Ga-terminated GaAs(001), by its depth at interface 1, the upper cation-terminated (001) face of GaAs under HfO₂"], "model": "The clean cell has 215 atoms and is 11.3 × 11.3 Å in the plane. It repeats 15 Å of GaAs and 13 Å of amorphous HfO₂, with no vacuum. The cell is a periodic stack of 15 Å of GaAs(001), at its own r²SCAN lattice in the plane, and 13 Å of amorphous HfO₂, of about 9.5 g/cm³. The channel's two faces have 30 Ga–O and 2 Ga–H bonds. The film has just enough oxygen to close every shell. The learned potentials NEP89 and PET-MAD melted the film and cooled it over about 160 ps, with restraints that kept the faces' chosen bonds, the layers and a small dipole, and kept it from crystallising. It was chosen from several such quenches for a clean gap and a weak field in the channel, in r²SCAN. r²SCAN made and undid 12 defects in it, to let it settle, and relaxed its atoms and its period. A real interface has many local structures, and this is only one model.", "method": "Plane-wave PAW DFT in our DFT code, with waves that fade out about a cutoff of 510 eV and end at 561, the one k-point (¼, ¼, ¼) and 0.01 eV of Gaussian smearing. The meta-GGA r²SCAN and the screened hybrid HSE06 each relaxed all the atoms, at a fixed lattice. The learned potential PET-MAD, which knows no charge, relaxed 72 starts near this site and proposed 32 forms. Rough neutral single points, and then the relaxed states' orbitals, suggested which charges could be stable with the Fermi level between about -0.2 and 1.5 eV on HSE06's scale below. No charge past ±4 was tried, nor past ±2 in a cell that differs from the clean one only by an O atom or an added H. r²SCAN relaxed the likeliest forms, and some that were built by rule, with the charge +3, +2, +1, 0, −1, −2, −3 or −4. In each charge that it held, it also relaxed any new form among the lowest two that another learned potential found from those forms and 32 or more distortions. That search had two rounds, whose starts and forms are counted together, repeats included. The second had more and other distortions, and handed up to twice as many forms to r²SCAN. HSE06 relaxed the lowest of them and further starts, with the charge +3, +2, +1, 0, −1, −2 or −3. Each charge's lowest state was then solved again, in every functional, with a free spin and a search for lower electronic states. A charge counts only if it stays at the defect. Its periodic images are removed by this study's own solution of Komsa and Pasquarello's model, with a Gaussian charge and a fitted dipole between layers of calculated permittivity, lined up at the far atoms. As a check, HSE06 relaxed each state again in a cell of twice the area, without that search. A layer's band edges are calculated apart, in the same functional on a k-mesh, and lined up by the potential at its inner atoms. They are the bulk material's, and lack a thin layer's confinement, though a monolayer's are those of the lone sheet. A crystal's have r²SCAN's shift from spin–orbit coupling, which nothing else has, and a glass's lie in the tails of its bands. No energy has vibrations or temperature.", "known_errors": "Against 10 measured levels of dangling bonds at Si and SiC under SiO₂, HSE06 was 0.58 eV off on average (28% of the gap). That failed our check, as it did no better between like cases than predicting no change. On Si its +1/0 levels were on average 0.31 eV too low (28%), and its 0/−1 levels 0.13 eV too high (12%). On SiC those of a C adatom over a second-layer C, which may not be the measured centre, were 2.01 eV too high (62%). Against 46 measured levels of main-group defects in bulk crystals, placed in the middle of such stacks' channels, HSE06 gave a value for 43, and was 0.13 eV off on average (7% of the gap). That missed our marks, but beat predicting no change between like cases. Against 24 measured levels of transition metals placed likewise, HSE06 was 0.18 eV off on average (13% of the gap). That passed our check. Against 9 measured levels in insulators, which are less surely assigned, HSE06 gave a value for 7, and was 0.54 eV off on average (8% of the insulator's calculated gap), mostly too low. That missed our marks, but beat predicting no change between like cases. Against 36 measured valence offsets at insulators, HSE06 was 0.73 eV off on average (36% of their size), mostly too low. That missed our marks, but beat predicting no change between like cases. HSE06's isotropic hyperfine couplings were a median of 22% from 9 measured ones. That missed our marks, but beat predicting no change between like cases. This stack's HSE06 barrier for holes from GaAs into amorphous HfO₂, as a mean over its interfaces, is 0.19 eV (8%) under the median of 3 laboratories' measurements, which span 0.8 eV. This stack's HSE06 barrier for electrons from the valence edge of GaAs into amorphous HfO₂, as a mean over its interfaces, is 0.06 eV (2%) over one laboratory's measurement. A 4×4 k-mesh moved r²SCAN's formation energies of seven defects by up to 0.03 eV (about 1%) in a stack on Si that is 12 Å wide, and a Si vacancy's by 0.18 eV (about 5%) in one of 11 Å. The search for forms had one round unless the method says two, and it can miss a lower one, above all in a glass. After one round, a harder search put some charge over 0.1 eV lower in r²SCAN in 18 of 70 random defects, by 0.55 eV on average (19% of those formation energies) and up to 1.3. After two, a third round did so in 8 of 50 others, by 0.47 eV on average (23% of those formation energies) and up to 1.0. A state with fewer than two unpaired electrons had our DFT code's light search for lower electronic states, and its standard one lowered none of 180 such states. In 139 defects, VASP's r²SCAN levels on the same structures differed by 0.02 eV on average (0.8% of the first layer's HSE06 gap).", "notes": ["In HSE06's charge −3 a neighbouring Ga has moved into the vacant site and left its own, which makes another defect. So a level between such a charge and another joins two different defects.", "In HSE06 these atoms have left their sites in the clean stack, by up to 1.5 Å: in charge −2, Ga50. The energies and levels of such a charge include that rearrangement.", "In charge −2 the atoms ended in different forms in HSE06 and r²SCAN, so part of their difference is one of structure.", "At a level outside the gap of GaAs, one of the two charges would in time give its carrier to those bands. It stays at the defect here, since this thin cell's gap is wider or its own atoms hold it."], "conventions": "Edges, levels and orbitals count from each functional's own valence edge of GaAs, where that layer comes nearest to the defect. A formation energy has the Fermi level there, and exchanges atoms with grey As. A solid element has its r²SCAN structure, with rVV10 for As, a dense k-mesh, and no spin unless it's Cr, Mn, Fe, Co or Ni. Atoms keep their numbers in the clean stack. The near atoms' places count from the defect's centre, with z across the layers. Each is at its periodic image nearest that, so a bond may cross the cell's edge. An IAO charge is an atom's charge in our DFT code's intrinsic atomic orbitals. A distortion includes any shift of whole layers against each other, which so small a cell can exaggerate.", "the_site_in_the_clean_stack_in_HSE06": {"atoms": [{"atom": "As41", "bonds_angstrom": ["Ga 2.440", "Ga 2.442", "Ga 2.444", "Ga 2.447"], "bond_angles_degrees": [107.4, 108.4, 108.6, 109.8, 111.1, 111.6], "iao_charge": -0.08}], "distances_between_its_neighbours_angstrom": [3.94, 3.96, 3.97, 4.0, 4.03, 4.05]}, "band_edges_eV": {"HSE06": {"GaAs": {"valence": 0.0, "conduction": 1.25}, "amorphous HfO₂": {"valence": -2.15, "conduction": 3.41}}, "HISS": {"GaAs": {"valence": 0.0, "conduction": 1.62}, "amorphous HfO₂": {"valence": -2.56, "conduction": 3.79}}, "TASK": {"GaAs": {"valence": 0.0, "conduction": 1.56}, "amorphous HfO₂": {"valence": -1.7, "conduction": 3.62}}, "r²SCAN": {"GaAs": {"valence": 0.0, "conduction": 0.85}, "amorphous HfO₂": {"valence": -1.63, "conduction": 2.81}}, "G₀W₀ from HSE06, in the bulk crystal, on HSE06's scale, with no like correction to the defect's levels": {"known_error": "G₀W₀'s edges aren't shown to be better than the hybrids'. It has no vertex terms or vibrations, its gap of Si is 1.41 eV, or 26% over the 1.12 measured at room temperature, and a start from r²SCAN made seven crystals' gaps 6 to 15% narrower.", "GaAs": {"valence": -0.58, "conduction": 0.91}}}, "lowest held charges as the Fermi level rises through the gap of GaAs": {"HSE06": ["+1", "−1", "−3"], "HISS": ["+3", "+1", "−1", "−3"], "TASK": ["+1", "−1", "−3"], "r²SCAN": ["+1", "−1", "−3"]}, "charge_transition_levels": [{"charges": "+3/+2", "eV": {"HSE06": -0.01, "HISS": 0.18, "TASK": -0.2, "r²SCAN": -0.25}, "against GaAs": {"under the valence edge": ["HSE06", "TASK", "r²SCAN"], "in the gap": ["HISS"]}, "in_HSE06": {"both_charges_can_be_the_lowest": false, "mass_weighted_distortion_angstrom_root_u": 5.1, "from the edges of GaAs, eV": {"over_valence": -0.01, "under_conduction": 1.26}, "from the edges of amorphous HfO₂, eV": {"over_valence": 2.14, "under_conduction": 3.42}, "at the fixed atoms of charge +3": {"vertical_level_eV": 0.42, "relaxation_energy_eV": 0.43}, "at the fixed atoms of charge +2": {"vertical_level_eV": -0.5, "relaxation_energy_eV": 0.49}, "eV in a cell of twice the area": 0.08}}, {"charges": "+3/+1", "eV": {"HSE06": -0.23, "HISS": 0.01, "TASK": -0.47, "r²SCAN": -0.43}, "against GaAs": {"under the valence edge": ["HSE06", "TASK", "r²SCAN"], "in the gap": ["HISS"]}, "in_HSE06": {"both_charges_can_be_the_lowest": true, "mass_weighted_distortion_angstrom_root_u": 14.2, "note": "The two charges differ in their bonds, so the distortion and any relaxation energy include that rebonding, which may have a barrier.", "from the edges of GaAs, eV": {"over_valence": -0.23, "under_conduction": 1.48}, "from the edges of amorphous HfO₂, eV": {"over_valence": 1.92, "under_conduction": 3.64}, "eV in a cell of twice the area": -0.15}}, {"charges": "+2/+1", "eV": {"HSE06": -0.45, "HISS": -0.16, "TASK": -0.74, "r²SCAN": -0.61}, "against GaAs": {"under the valence edge": ["HSE06", "HISS", "TASK", "r²SCAN"]}, "in_HSE06": {"both_charges_can_be_the_lowest": false, "note": "The two charges differ in their bonds, so the distortion and any relaxation energy include that rebonding, which may have a barrier.", "from the edges of GaAs, eV": {"over_valence": -0.45, "under_conduction": 1.7}, "from the edges of amorphous HfO₂, eV": {"over_valence": 1.7, "under_conduction": 3.86}, "at the fixed atoms of charge +2": {"vertical_level_eV": 0.39, "relaxation_energy_eV": 0.84}, "eV in a cell of twice the area": -0.39}}, {"charges": "+1/0", "eV": {"HSE06": 0.67, "HISS": 0.93, "TASK": 0.56, "r²SCAN": 0.41}, "against GaAs": {"in the gap": ["HSE06", "HISS", "TASK", "r²SCAN"]}, "in_HSE06": {"both_charges_can_be_the_lowest": false, "mass_weighted_distortion_angstrom_root_u": 6.1, "from the edges of GaAs, eV": {"over_valence": 0.67, "under_conduction": 0.58}, "from the edges of amorphous HfO₂, eV": {"over_valence": 2.82, "under_conduction": 2.74}, "at the fixed atoms of charge +1": {"vertical_level_eV": 1.18, "relaxation_energy_eV": 0.5}, "at the fixed atoms of charge 0": {"vertical_level_eV": 0.23, "relaxation_energy_eV": 0.44}, "eV in a cell of twice the area": 0.76}}, {"charges": "+1/−1", "eV": {"HSE06": 0.6, "HISS": 0.9, "TASK": 0.49, "r²SCAN": 0.38}, "against GaAs": {"in the gap": ["HSE06", "HISS", "TASK", "r²SCAN"]}, "in_HSE06": {"both_charges_can_be_the_lowest": true, "mass_weighted_distortion_angstrom_root_u": 13.7, "note": "The two charges differ in their bonds, so the distortion and any relaxation energy include that rebonding, which may have a barrier.", "from the edges of GaAs, eV": {"over_valence": 0.6, "under_conduction": 0.65}, "from the edges of amorphous HfO₂, eV": {"over_valence": 2.75, "under_conduction": 2.8}, "eV in a cell of twice the area": 0.57}}, {"charges": "0/−1", "eV": {"HSE06": 0.53, "HISS": 0.87, "TASK": 0.42, "r²SCAN": 0.35}, "against GaAs": {"in the gap": ["HSE06", "HISS", "TASK", "r²SCAN"]}, "in_HSE06": {"both_charges_can_be_the_lowest": false, "mass_weighted_distortion_angstrom_root_u": 11.0, "note": "The two charges differ in their bonds, so the distortion and any relaxation energy include that rebonding, which may have a barrier.", "from the edges of GaAs, eV": {"over_valence": 0.53, "under_conduction": 0.72}, "from the edges of amorphous HfO₂, eV": {"over_valence": 2.68, "under_conduction": 2.87}, "at the fixed atoms of charge 0": {"vertical_level_eV": 1.13, "relaxation_energy_eV": 0.6}, "at the fixed atoms of charge −1": {"vertical_level_eV": 0.04, "relaxation_energy_eV": 0.49}, "eV in a cell of twice the area": 0.38}}, {"charges": "−1/−2", "eV": {"HSE06": 1.44, "HISS": 1.65, "TASK": 1.5, "r²SCAN": 1.05}, "against GaAs": {"over the conduction edge": ["HSE06", "HISS", "r²SCAN"], "in the gap": ["TASK"]}, "in_HSE06": {"both_charges_can_be_the_lowest": false, "mass_weighted_distortion_angstrom_root_u": 14.6, "note": "The two charges differ in their bonds, so the distortion and any relaxation energy include that rebonding, which may have a barrier.", "from the edges of GaAs, eV": {"over_valence": 1.44, "under_conduction": -0.19}, "from the edges of amorphous HfO₂, eV": {"over_valence": 3.58, "under_conduction": 1.97}, "at the fixed atoms of charge −1": {"vertical_level_eV": 1.76, "relaxation_energy_eV": 0.33}, "at the fixed atoms of charge −2": {"vertical_level_eV": 0.71, "relaxation_energy_eV": 0.73}, "eV in a cell of twice the area": 1.61}}, {"charges": "−1/−3", "eV": {"HSE06": 1.16, "HISS": 1.27, "TASK": 1.12, "r²SCAN": 0.84}, "against GaAs": {"in the gap": ["HSE06", "HISS", "TASK", "r²SCAN"]}, "in_HSE06": {"both_charges_can_be_the_lowest": true, "mass_weighted_distortion_angstrom_root_u": 22.8, "note": "The two charges differ in their bonds, so the distortion and any relaxation energy include that rebonding, which may have a barrier.", "from the edges of GaAs, eV": {"over_valence": 1.16, "under_conduction": 0.09}, "from the edges of amorphous HfO₂, eV": {"over_valence": 3.31, "under_conduction": 2.25}, "eV in a cell of twice the area": 1.25}}, {"charges": "−2/−3", "eV": {"HSE06": 0.89, "HISS": 0.9, "TASK": 0.74, "r²SCAN": 0.62}, "against GaAs": {"in the gap": ["HSE06", "HISS", "TASK", "r²SCAN"]}, "in_HSE06": {"both_charges_can_be_the_lowest": false, "mass_weighted_distortion_angstrom_root_u": 27.8, "note": "The two charges differ in their bonds, so the distortion and any relaxation energy include that rebonding, which may have a barrier.", "from the edges of GaAs, eV": {"over_valence": 0.89, "under_conduction": 0.36}, "from the edges of amorphous HfO₂, eV": {"over_valence": 3.03, "under_conduction": 2.52}, "at the fixed atoms of charge −2": {"vertical_level_eV": 1.51, "relaxation_energy_eV": 0.62}, "at the fixed atoms of charge −3": {"vertical_level_eV": 0.6, "relaxation_energy_eV": 0.28}, "eV in a cell of twice the area": 0.9}}], "U = E(q+1) + E(q−1) − 2E(q), in eV, by q": {"+2": {"HSE06": -0.44, "HISS": -0.33, "TASK": -0.54, "r²SCAN": -0.36}, "+1": {"HSE06": 1.12, "HISS": 1.09, "TASK": 1.3, "r²SCAN": 1.02}, "0": {"HSE06": -0.14, "HISS": -0.06, "TASK": -0.15, "r²SCAN": -0.06}, "−1": {"HSE06": 0.9, "HISS": 0.78, "TASK": 1.09, "r²SCAN": 0.7}, "−2": {"HSE06": -0.55, "HISS": -0.74, "TASK": -0.76, "r²SCAN": -0.43}}, "charge_states": [{"charge": "+3", "formation_energy_eV": {"HSE06": 3.33, "HISS": 3.17, "r²SCAN": 4.0}, "in_HSE06": {"net_spin_moment_mu_B": 0, "atoms": [{"atom": "Ga36", "bonds_angstrom": {"As27": 2.374, "As44": 2.389, "As26": 2.393}, "bond_angles_degrees": [116.4, 116.4, 121.9], "iao_charge": 0.25, "iao_charge_in_the_clean_stack": 0.08}, {"atom": "Ga33", "bonds_angstrom": {"As30": 2.379, "As46": 2.388, "As25": 2.4}, "bond_angles_degrees": [116.4, 119.1, 119.7], "iao_charge": 0.26, "iao_charge_in_the_clean_stack": 0.08}, {"atom": "Ga50", "bonds_angstrom": {"As57": 2.375, "As42": 2.382, "As58": 2.386}, "bond_angles_degrees": [115.6, 118.1, 121.9], "iao_charge": 0.24, "iao_charge_in_the_clean_stack": 0.08}, {"atom": "Ga51", "bonds_angstrom": {"As59": 2.37, "As62": 2.387, "As48": 2.39}, "bond_angles_degrees": [114.6, 119.9, 120.2], "iao_charge": 0.23, "iao_charge_in_the_clean_stack": 0.08}], "distances_across_the_defect_angstrom": {"Ga36–Ga50": 4.75, "Ga36–Ga51": 4.82, "Ga33–Ga51": 4.82, "Ga33–Ga50": 4.85, "Ga36–Ga33": 4.88, "Ga50–Ga51": 4.91}, "largest_move_of_a_host_atom_angstrom": {"within 5 Å": 0.53, "beyond": 0.08}, "localised_orbitals": [{"eV": 0.41, "spin": "both", "filling": 0.0, "share_on_the_near_atoms": 0.71, "largest_shares": {"Ga50": 0.15, "Ga51": 0.14, "Ga33": 0.13, "Ga36": 0.11}}, {"eV": 1.14, "spin": "both", "filling": 0.0, "share_on_the_near_atoms": 0.54, "largest_shares": {"Ga33": 0.2, "Ga36": 0.16, "Ga38": 0.04, "Ga39": 0.04}}, {"eV": 1.37, "spin": "both", "filling": 0.0, "share_on_the_near_atoms": 0.41, "largest_shares": {"Ga33": 0.09, "Ga36": 0.06, "As25": 0.04, "Ga51": 0.04}}], "included_correction_for_periodic_images_eV": 0.63, "near_atoms_angstrom": {"Ga33": [-1.71, -1.71, -1.69], "Ga36": [1.76, 1.72, -1.64], "Ga50": [1.77, -1.68, 1.68], "Ga51": [-1.75, 1.75, 1.66], "As59": [0.04, 2.79, 2.81], "As27": [-0.01, 2.87, -2.74], "As57": [0.01, -2.79, 2.84], "As30": [-2.89, 0.06, -2.76], "As46": [-2.86, -2.83, 0.08], "As42": [2.85, -2.84, -0.09], "As26": [2.81, -0.04, -2.88], "As58": [2.85, 0.07, 2.89], "As62": [-2.86, 0.03, 2.89], "As25": [0.02, -2.86, -2.9], "As44": [2.91, 2.92, 0.07], "As48": [-2.91, 2.93, -0.06], "Ga19": [-1.38, 1.41, -4.11]}}, "change of HSE06's formation energy in a cell of twice the area, eV": -0.14}, {"charge": "+2", "formation_energy_eV": {"HSE06": 3.32, "HISS": 3.35, "r²SCAN": 3.75}, "in_HSE06": {"net_spin_moment_mu_B": 1, "atoms": [{"atom": "Ga36", "bonds_angstrom": {"As27": 2.39, "As44": 2.403, "As26": 2.411}, "bond_angles_degrees": [113.8, 114.0, 119.1], "iao_charge": 0.18, "iao_charge_in_the_clean_stack": 0.08}, {"atom": "Ga33", "bonds_angstrom": {"As30": 2.394, "As46": 2.398, "As25": 2.418}, "bond_angles_degrees": [114.3, 116.4, 117.3], "iao_charge": 0.19, "iao_charge_in_the_clean_stack": 0.08}, {"atom": "Ga50", "bonds_angstrom": {"As57": 2.403, "As42": 2.41, "As58": 2.415}, "bond_angles_degrees": [110.9, 113.1, 116.3], "iao_charge": 0.1, "iao_charge_in_the_clean_stack": 0.08}, {"atom": "Ga51", "bonds_angstrom": {"As59": 2.399, "As62": 2.412, "As48": 2.419}, "bond_angles_degrees": [110.5, 114.8, 114.9], "iao_charge": 0.11, "iao_charge_in_the_clean_stack": 0.08}], "distances_across_the_defect_angstrom": {"Ga36–Ga50": 4.29, "Ga50–Ga51": 4.35, "Ga36–Ga51": 4.38, "Ga33–Ga51": 4.39, "Ga33–Ga50": 4.39, "Ga36–Ga33": 4.57}, "largest_move_of_a_host_atom_angstrom": {"within 5 Å": 0.32, "beyond": 0.06}, "hirshfeld_spins": {"Ga50": 0.2, "Ga51": 0.18, "Ga33": 0.1, "Ga36": 0.1}, "hyperfine_couplings_MHz": [{"atom": "Ga50", "isotope": "Ga-69", "isotropic": 187.9, "principal_values": [149.2, 149.2, 265.2]}, {"atom": "Ga51", "isotope": "Ga-69", "isotropic": 159.9, "principal_values": [125.1, 125.5, 229.2]}, {"atom": "Ga33", "isotope": "Ga-69", "isotropic": 25.0, "principal_values": [7.9, 8.1, 59.0]}, {"atom": "Ga36", "isotope": "Ga-69", "isotropic": 22.2, "principal_values": [5.3, 5.4, 55.8]}], "localised_orbitals": [{"eV": -0.42, "spin": "up", "filling": 1.0, "share_on_the_near_atoms": 0.74, "largest_shares": {"Ga50": 0.18, "Ga51": 0.16, "Ga33": 0.1, "Ga36": 0.09}}, {"eV": 0.35, "spin": "down", "filling": 0.0, "share_on_the_near_atoms": 0.74, "largest_shares": {"Ga50": 0.16, "Ga51": 0.16, "Ga33": 0.11, "Ga36": 0.11}}, {"eV": 1.05, "spin": "up", "filling": 0.0, "share_on_the_near_atoms": 0.62, "largest_shares": {"Ga33": 0.23, "Ga36": 0.16, "Ga38": 0.04, "As46": 0.04}}, {"eV": 1.24, "spin": "down", "filling": 0.0, "share_on_the_near_atoms": 0.57, "largest_shares": {"Ga33": 0.2, "Ga36": 0.16, "Ga38": 0.04, "Ga39": 0.04}}], "included_correction_for_periodic_images_eV": 0.28, "near_atoms_angstrom": {"Ga50": [1.56, -1.47, 1.48], "Ga51": [-1.56, 1.56, 1.47], "Ga36": [1.65, 1.6, -1.51], "Ga33": [-1.6, -1.61, -1.57], "As27": [0.0, 2.85, -2.71], "As57": [0.03, -2.77, 2.81], "As59": [0.02, 2.79, 2.8], "As30": [-2.87, 0.05, -2.74], "As42": [2.83, -2.81, -0.07], "As26": [2.81, -0.03, -2.86], "As58": [2.82, 0.06, 2.85], "As46": [-2.85, -2.83, 0.08], "As62": [-2.83, 0.04, 2.86], "As25": [0.01, -2.84, -2.87], "As48": [-2.88, 2.9, -0.04], "As44": [2.89, 2.91, 0.07], "Ga19": [-1.39, 1.42, -4.09]}}, "change of HSE06's formation energy in a cell of twice the area, eV": -0.05}, {"charge": "+1", "formation_energy_eV": {"HSE06": 2.87, "HISS": 3.19, "r²SCAN": 3.14}, "in_HSE06": {"net_spin_moment_mu_B": 0, "atoms": [{"atom": "Ga36", "bonds_angstrom": {"As44": 2.504, "As26": 2.519, "As27": 2.574, "Ga50": 2.846}, "bond_angles_degrees": [94.7, 96.3, 101.3, 102.9, 105.7, 150.5], "iao_charge": 0.0, "iao_charge_in_the_clean_stack": 0.08}, {"atom": "Ga33", "bonds_angstrom": {"As30": 2.385, "As46": 2.392, "As25": 2.408}, "bond_angles_degrees": [114.9, 118.8, 119.1], "iao_charge": 0.24, "iao_charge_in_the_clean_stack": 0.08}, {"atom": "Ga50", "bonds_angstrom": {"As58": 2.49, "As42": 2.493, "As57": 2.576, "Ga36": 2.846}, "bond_angles_degrees": [95.5, 96.5, 101.6, 102.1, 107.0, 149.7], "iao_charge": -0.01, "iao_charge_in_the_clean_stack": 0.08}, {"atom": "Ga51", "bonds_angstrom": {"As59": 2.379, "As48": 2.396, "As62": 2.396}, "bond_angles_degrees": [114.0, 117.1, 118.7], "iao_charge": 0.2, "iao_charge_in_the_clean_stack": 0.08}], "distances_across_the_defect_angstrom": {"Ga36–Ga50": 2.85, "Ga36–Ga51": 4.03, "Ga50–Ga51": 4.12, "Ga33–Ga50": 4.13, "Ga36–Ga33": 4.15, "Ga33–Ga51": 4.69}, "new_bonds_angstrom": {"Ga36–Ga50": 2.85}, "largest_move_of_a_host_atom_angstrom": {"within 5 Å": 0.55, "beyond": 0.18}, "localised_orbitals": [{"eV": 1.13, "spin": "both", "filling": 0.0, "share_on_the_near_atoms": 0.61, "largest_shares": {"Ga33": 0.21, "Ga36": 0.08, "Ga51": 0.07, "Ga50": 0.05}}, {"eV": 1.46, "spin": "both", "filling": 0.0, "share_on_the_near_atoms": 0.58, "largest_shares": {"Ga36": 0.13, "Ga50": 0.13, "Ga33": 0.08, "As27": 0.05}}, {"eV": 1.63, "spin": "both", "filling": 0.0, "share_on_the_near_atoms": 0.62, "largest_shares": {"Ga51": 0.26, "Ga33": 0.07, "As59": 0.04, "As48": 0.04}}], "included_correction_for_periodic_images_eV": 0.07, "near_atoms_angstrom": {"Ga36": [1.38, 1.04, -0.97], "Ga50": [1.4, -0.99, 1.02], "Ga51": [-1.67, 1.71, 1.59], "Ga33": [-1.67, -1.69, -1.65], "As27": [0.09, 2.66, -2.51], "As57": [0.12, -2.56, 2.61], "As26": [2.77, -0.02, -2.79], "As42": [2.8, -2.76, -0.05], "As58": [2.8, 0.06, 2.79], "As30": [-2.89, 0.04, -2.75], "As44": [2.82, 2.82, 0.03], "As59": [0.03, 2.84, 2.81], "As62": [-2.85, 0.06, 2.86], "As46": [-2.88, -2.84, 0.06], "As25": [0.02, -2.88, -2.89], "As48": [-2.91, 2.93, -0.05], "Ga19": [-1.35, 1.43, -4.02]}}, "change of HSE06's formation energy in a cell of twice the area, eV": 0.01, "higher_forms_without_the_electronic_search": {"HSE06": [{"eV_higher": 0.05, "net_spin_moment_mu_B": 0}], "r²SCAN": [{"eV_higher": 0.05, "net_spin_moment_mu_B": 0}, {"eV_higher": 0.09, "net_spin_moment_mu_B": 0, "new_bonds_angstrom": {"Hf189–O204": 2.5}}, {"eV_higher": 0.17, "net_spin_moment_mu_B": 0}]}}, {"charge": "0", "formation_energy_eV": {"HSE06": 3.55, "HISS": 4.12, "r²SCAN": 3.55}, "in_HSE06": {"net_spin_moment_mu_B": 1, "atoms": [{"atom": "Ga36", "bonds_angstrom": {"As44": 2.502, "As26": 2.515, "As27": 2.572, "Ga50": 2.79}, "bond_angles_degrees": [95.5, 96.9, 101.0, 105.4, 107.1, 147.0], "iao_charge": 0.01, "iao_charge_in_the_clean_stack": 0.08}, {"atom": "Ga33", "bonds_angstrom": {"As46": 2.459, "As30": 2.484, "As25": 2.504}, "bond_angles_degrees": [102.7, 105.4, 107.8], "iao_charge": -0.01, "iao_charge_in_the_clean_stack": 0.08}, {"atom": "Ga50", "bonds_angstrom": {"As42": 2.503, "As58": 2.542, "As57": 2.61, "Ga36": 2.79}, "bond_angles_degrees": [92.2, 95.1, 100.5, 103.4, 103.8, 154.1], "iao_charge": 0.0, "iao_charge_in_the_clean_stack": 0.08}, {"atom": "Ga51", "bonds_angstrom": {"As59": 2.389, "As48": 2.396, "As62": 2.398}, "bond_angles_degrees": [113.7, 117.7, 117.9], "iao_charge": 0.2, "iao_charge_in_the_clean_stack": 0.08}], "distances_across_the_defect_angstrom": {"Ga36–Ga50": 2.79, "Ga33–Ga50": 3.41, "Ga36–Ga33": 3.65, "Ga36–Ga51": 4.06, "Ga50–Ga51": 4.06, "Ga33–Ga51": 4.16}, "new_bonds_angstrom": {"Ga36–Ga50": 2.79}, "largest_move_of_a_host_atom_angstrom": {"within 5 Å": 0.65, "beyond": 0.2}, "hirshfeld_spins": {"Ga33": 0.33, "Ga36": 0.09, "As46": 0.06, "As25": 0.05}, "hyperfine_couplings_MHz": [{"atom": "Ga33", "isotope": "Ga-69", "isotropic": 1884.9, "principal_values": [1819.3, 1820.7, 2014.5]}, {"atom": "Ga36", "isotope": "Ga-69", "isotropic": 745.2, "principal_values": [727.8, 734.6, 773.1]}, {"atom": "As46", "isotope": "As-75", "isotropic": 141.8, "principal_values": [124.5, 129.8, 171.0]}, {"atom": "As25", "isotope": "As-75", "isotropic": 115.5, "principal_values": [100.3, 104.0, 142.1]}], "localised_orbitals": [{"eV": 0.3, "spin": "up", "filling": 1.0, "share_on_the_near_atoms": 0.68, "largest_shares": {"Ga33": 0.26, "Ga36": 0.09, "As46": 0.05, "Ga50": 0.05}}, {"eV": 1.1, "spin": "down", "filling": 0.0, "share_on_the_near_atoms": 0.64, "largest_shares": {"Ga33": 0.23, "Ga36": 0.09, "Ga50": 0.05, "As46": 0.05}}, {"eV": 1.56, "spin": "up", "filling": 0.0, "share_on_the_near_atoms": 0.58, "largest_shares": {"Ga50": 0.12, "Ga36": 0.11, "Ga51": 0.07, "Ga33": 0.05}}, {"eV": 1.65, "spin": "down", "filling": 0.0, "share_on_the_near_atoms": 0.56, "largest_shares": {"Ga36": 0.11, "Ga50": 0.11, "Ga33": 0.07, "Ga51": 0.04}}], "included_correction_for_periodic_images_eV": 0.0, "near_atoms_angstrom": {"Ga50": [1.32, -0.97, 0.91], "Ga36": [1.42, 1.07, -0.99], "Ga33": [-1.29, -1.37, -1.24], "Ga51": [-1.69, 1.68, 1.56], "As57": [0.11, -2.56, 2.59], "As27": [0.09, 2.65, -2.52], "As30": [-2.82, -0.03, -2.66], "As58": [2.76, 0.04, 2.75], "As42": [2.78, -2.76, -0.08], "As26": [2.77, -0.03, -2.8], "As59": [0.02, 2.82, 2.79], "As46": [-2.84, -2.8, 0.02], "As25": [-0.02, -2.83, -2.83], "As44": [2.85, 2.85, 0.02], "As62": [-2.87, 0.05, 2.85], "As48": [-2.93, 2.93, -0.06], "Ga19": [-1.38, 1.4, -3.99]}}, "change of HSE06's formation energy in a cell of twice the area, eV": 0.1, "higher_forms_without_the_electronic_search": {"HSE06": [{"eV_higher": 0.1, "net_spin_moment_mu_B": 1, "new_bonds_angstrom": {"Ga33–Ga51": 2.85}}], "r²SCAN": [{"eV_higher": 0.09, "net_spin_moment_mu_B": 1, "new_bonds_angstrom": {"Hf189–O204": 2.54}}]}}, {"charge": "−1", "formation_energy_eV": {"HSE06": 4.08, "HISS": 4.99, "r²SCAN": 3.9}, "in_HSE06": {"net_spin_moment_mu_B": 0, "atoms": [{"atom": "Ga36", "bonds_angstrom": {"As44": 2.486, "As26": 2.508, "As27": 2.636, "Ga50": 2.742}, "bond_angles_degrees": [93.9, 95.1, 102.7, 105.3, 108.2, 148.0], "iao_charge": 0.0, "iao_charge_in_the_clean_stack": 0.08}, {"atom": "Ga33", "bonds_angstrom": {"As46": 2.463, "As30": 2.47, "Ga51": 2.77, "As25": 2.774}, "bond_angles_degrees": [94.6, 94.6, 101.8, 105.5, 106.0, 149.1], "iao_charge": 0.02, "iao_charge_in_the_clean_stack": 0.08}, {"atom": "Ga50", "bonds_angstrom": {"As58": 2.476, "As42": 2.481, "As57": 2.656, "Ga36": 2.742}, "bond_angles_degrees": [94.3, 94.5, 103.1, 104.2, 109.2, 148.4], "iao_charge": 0.03, "iao_charge_in_the_clean_stack": 0.08}, {"atom": "Ga51", "bonds_angstrom": {"As62": 2.477, "As48": 2.494, "As59": 2.624, "Ga33": 2.77}, "bond_angles_degrees": [94.8, 96.7, 102.4, 104.0, 107.2, 147.6], "iao_charge": 0.03, "iao_charge_in_the_clean_stack": 0.08}], "distances_across_the_defect_angstrom": {"Ga36–Ga50": 2.74, "Ga33–Ga51": 2.77, "Ga33–Ga50": 3.59, "Ga36–Ga51": 3.59, "Ga36–Ga33": 3.64, "Ga50–Ga51": 3.64}, "new_bonds_angstrom": {"Ga33–Ga51": 2.77, "Ga36–Ga50": 2.74}, "largest_move_of_a_host_atom_angstrom": {"within 5 Å": 0.67, "beyond": 0.19}, "localised_orbitals": [{"eV": 0.12, "spin": "both", "filling": 1.0, "share_on_the_near_atoms": 0.59, "largest_shares": {"Ga36": 0.08, "Ga33": 0.08, "Ga50": 0.05, "Ga51": 0.05}}, {"eV": 1.7, "spin": "both", "filling": 0.0, "share_on_the_near_atoms": 0.57, "largest_shares": {"Ga33": 0.16, "Ga51": 0.14, "As25": 0.06, "Ga17": 0.04}}, {"eV": 1.84, "spin": "both", "filling": 0.0, "share_on_the_near_atoms": 0.56, "largest_shares": {"Ga50": 0.15, "Ga36": 0.13, "As27": 0.05, "As57": 0.04}}], "included_correction_for_periodic_images_eV": 0.06, "near_atoms_angstrom": {"Ga33": [-1.52, -0.97, -0.92], "Ga50": [1.53, -0.94, 0.97], "Ga36": [1.52, 1.03, -0.93], "Ga51": [-1.51, 1.04, 0.99], "As27": [0.12, 2.64, -2.47], "As57": [0.15, -2.55, 2.57], "As59": [-0.1, 2.59, 2.57], "As25": [-0.1, -2.62, -2.64], "As30": [-2.91, 0.03, -2.7], "As42": [2.84, -2.78, -0.07], "As26": [2.82, -0.01, -2.81], "As46": [-2.86, -2.79, 0.05], "As58": [2.85, 0.06, 2.81], "As62": [-2.86, 0.05, 2.82], "As48": [-2.89, 2.85, -0.04], "As44": [2.89, 2.87, 0.03], "Ga19": [-1.38, 1.43, -3.96]}}, "change of HSE06's formation energy in a cell of twice the area, eV": -0.05, "higher_forms_without_the_electronic_search": {"HSE06": [{"eV_higher": 0.13, "net_spin_moment_mu_B": 0, "new_bonds_angstrom": {"Ga33–Ga50": 2.65, "Ga36–Ga50": 2.63}, "broken_bonds_angstrom": {"Ga50–As58": 2.89}}], "r²SCAN": [{"eV_higher": 0.08, "net_spin_moment_mu_B": 0, "new_bonds_angstrom": {"Ga33–Ga50": 2.64, "Ga36–Ga50": 2.63, "Hf189–O204": 2.5}, "broken_bonds_angstrom": {"Ga50–As58": 2.9}}, {"eV_higher": 0.15, "net_spin_moment_mu_B": 0, "new_bonds_angstrom": {"Ga33–Ga50": 2.77, "Ga36–Ga51": 2.78, "Hf189–O204": 2.51}}, {"eV_higher": 0.22, "net_spin_moment_mu_B": 0, "new_bonds_angstrom": {"Ga33–Ga51": 2.68, "Ga36–Ga51": 2.63}, "broken_bonds_angstrom": {"Ga51–As62": 2.9}}, {"eV_higher": 0.32, "net_spin_moment_mu_B": 0, "new_bonds_angstrom": {"Ga33–Ga36": 2.58, "Ga36–Ga50": 2.62, "Hf189–O204": 2.52}, "broken_bonds_angstrom": {"Ga36–As44": 3.17}}, {"eV_higher": 0.53, "net_spin_moment_mu_B": 0, "new_bonds_angstrom": {"Ga33–Ga36": 2.74}}]}}, {"charge": "−2", "formation_energy_eV": {"HSE06": 5.51, "HISS": 6.63, "r²SCAN": 4.95}, "in_HSE06": {"net_spin_moment_mu_B": 1, "atoms": [{"atom": "Ga36", "bonds_angstrom": {"As44": 2.451, "As26": 2.527, "As27": 2.533, "Ga50": 2.558}, "bond_angles_degrees": [99.0, 100.6, 103.4, 110.8, 117.0, 124.5], "iao_charge": -0.01, "iao_charge_in_the_clean_stack": 0.08}, {"atom": "Ga33", "bonds_angstrom": {"As46": 2.441, "As25": 2.518, "As30": 2.525, "Ga50": 2.531}, "bond_angles_degrees": [101.2, 102.5, 104.8, 110.5, 111.4, 125.9], "iao_charge": -0.02, "iao_charge_in_the_clean_stack": 0.08}, {"atom": "Ga50", "bonds_angstrom": {"Ga33": 2.531, "Ga36": 2.558}, "bond_angles_degrees": [99.1], "iao_charge": -0.06, "iao_charge_in_the_clean_stack": 0.08}, {"atom": "Ga51", "bonds_angstrom": {"As59": 2.449, "As62": 2.462, "As48": 2.518}, "bond_angles_degrees": [104.8, 105.5, 106.9], "iao_charge": 0.04, "iao_charge_in_the_clean_stack": 0.08}, {"atom": "As42", "bonds_angstrom": {"Ga37": 2.431, "Ga34": 2.443, "Ga53": 2.496}, "bond_angles_degrees": [101.6, 102.7, 107.1], "iao_charge": -0.11, "iao_charge_in_the_clean_stack": -0.08}, {"atom": "As57", "bonds_angstrom": {"Ga65": 2.423, "Ga49": 2.469, "Ga66": 2.497}, "bond_angles_degrees": [100.4, 101.0, 103.6], "iao_charge": -0.12, "iao_charge_in_the_clean_stack": -0.08}, {"atom": "As58", "bonds_angstrom": {"Ga68": 2.438, "Ga55": 2.441, "Ga69": 2.452}, "bond_angles_degrees": [100.4, 102.1, 104.5], "iao_charge": -0.16, "iao_charge_in_the_clean_stack": -0.08}], "distances_across_the_defect_angstrom": {"Ga33–Ga50": 2.53, "Ga36–Ga50": 2.56, "Ga50–Ga51": 2.89, "Ga36–Ga51": 3.72, "Ga33–Ga51": 3.78, "Ga36–Ga33": 3.87}, "new_bonds_angstrom": {"Ga33–Ga50": 2.53, "Ga36–Ga50": 2.56}, "broken_bonds_angstrom": {"As42–Ga50": 2.9, "Ga50–As57": 2.89, "Ga50–As58": 3.12}, "largest_move_of_a_host_atom_angstrom": {"within 5 Å": 1.53, "beyond": 0.25}, "hirshfeld_spins": {"Ga51": 0.24, "Ga50": 0.13, "Ga36": 0.06, "As62": 0.05}, "hyperfine_couplings_MHz": [{"atom": "Ga51", "isotope": "Ga-69", "isotropic": 980.2, "principal_values": [915.5, 919.1, 1106.1]}, {"atom": "Ga36", "isotope": "Ga-69", "isotropic": 342.0, "principal_values": [327.1, 332.5, 366.5]}, {"atom": "As42", "isotope": "As-75", "isotropic": 171.7, "principal_values": [152.6, 154.2, 208.4]}, {"atom": "Ga33", "isotope": "Ga-69", "isotropic": 182.0, "principal_values": [172.0, 176.5, 197.5]}], "localised_orbitals": [{"eV": 0.37, "spin": "up", "filling": 1.0, "share_on_the_near_atoms": 0.64, "largest_shares": {"Ga33": 0.12, "Ga50": 0.1, "Ga36": 0.1, "As58": 0.09}}, {"eV": 0.44, "spin": "down", "filling": 1.0, "share_on_the_near_atoms": 0.65, "largest_shares": {"Ga33": 0.12, "Ga50": 0.11, "Ga36": 0.11, "As58": 0.08}}, {"eV": 0.76, "spin": "up", "filling": 1.0, "share_on_the_near_atoms": 0.67, "largest_shares": {"Ga51": 0.18, "Ga50": 0.1, "As42": 0.07, "Ga36": 0.05}}, {"eV": 1.45, "spin": "down", "filling": 0.0, "share_on_the_near_atoms": 0.68, "largest_shares": {"Ga51": 0.2, "Ga50": 0.13, "Ga36": 0.06, "Ga33": 0.04}}, {"eV": 2.12, "spin": "up", "filling": 0.0, "share_on_the_near_atoms": 0.57, "largest_shares": {"Ga50": 0.18, "Ga51": 0.06, "Ga36": 0.05, "Ga33": 0.05}}, {"eV": 2.24, "spin": "down", "filling": 0.0, "share_on_the_near_atoms": 0.57, "largest_shares": {"Ga50": 0.17, "Ga51": 0.08, "As42": 0.05, "Ga36": 0.05}}], "included_correction_for_periodic_images_eV": 0.24, "near_atoms_angstrom": {"Ga50": [0.56, -0.64, 0.41], "Ga36": [1.5, 1.23, -1.05], "Ga33": [-1.25, -1.49, -1.15], "Ga51": [-1.32, 1.32, 1.38], "As57": [0.12, -2.52, 2.56], "As42": [2.62, -2.63, -0.02], "As27": [0.1, 2.72, -2.56], "As58": [2.62, -0.05, 2.66], "As30": [-2.76, -0.07, -2.59], "As59": [-0.01, 2.81, 2.81], "As26": [2.81, 0.0, -2.82], "As48": [-2.81, 2.83, 0.03], "As62": [-2.85, 0.08, 2.85], "As25": [-0.02, -2.88, -2.85], "As46": [-2.88, -2.86, 0.05], "As44": [2.9, 2.91, 0.06], "Ga19": [-1.36, 1.38, -3.95], "Ga65": [-1.29, -1.33, 4.13], "Ga49": [-1.41, -4.15, 1.52], "Ga68": [1.44, 1.39, 4.23], "Ga37": [4.22, -1.46, -1.42], "Ga55": [4.2, 1.45, 1.54], "Ga34": [1.46, -4.24, -1.44], "Ga66": [1.39, -4.01, 4.1], "Ga53": [4.13, -4.08, 1.34], "Ga69": [4.15, -1.27, 4.14]}}, "change of HSE06's formation energy in a cell of twice the area, eV": 0.12, "higher_forms_without_the_electronic_search": {"HSE06": [{"eV_higher": 0.05, "net_spin_moment_mu_B": 1, "new_bonds_angstrom": {"Ga33–Ga51": 2.56, "Ga36–Ga51": 2.48, "Ga50–Ga51": 2.69}, "broken_bonds_angstrom": {"As48–Ga51": 3.33, "Ga51–As59": 2.94, "Ga51–As62": 3.29, "Hf189–O204": 3.19}}], "r²SCAN": [{"eV_higher": 0.14, "net_spin_moment_mu_B": 1, "new_bonds_angstrom": {"Ga36–Ga50": 2.67, "Hf189–O204": 2.55}}, {"eV_higher": 0.2, "net_spin_moment_mu_B": 1, "new_bonds_angstrom": {"Ga33–Ga36": 2.41, "Ga33–Ga50": 2.5, "Ga33–Ga51": 2.44}, "broken_bonds_angstrom": {"As25–Ga33": 3.77, "As30–Ga33": 3.54, "Ga33–As46": 3.7}}, {"eV_higher": 0.43, "net_spin_moment_mu_B": 1, "new_bonds_angstrom": {"Ga50–Ga51": 2.79}}]}}, {"charge": "−3", "formation_energy_eV": {"HSE06": 6.4, "HISS": 7.54, "r²SCAN": 5.58}, "in_HSE06": {"net_spin_moment_mu_B": 0, "atoms": [{"atom": "Ga36", "bonds_angstrom": {"Ga51": 2.398, "As44": 2.442, "As27": 2.443, "As26": 2.529}, "bond_angles_degrees": [105.7, 105.9, 107.5, 109.9, 113.3, 113.9], "iao_charge": -0.03, "iao_charge_in_the_clean_stack": 0.08}, {"atom": "Ga33", "bonds_angstrom": {"Ga51": 2.422, "As46": 2.446, "As30": 2.459, "As25": 2.545}, "bond_angles_degrees": [105.5, 106.7, 107.1, 109.1, 113.4, 114.4], "iao_charge": -0.03, "iao_charge_in_the_clean_stack": 0.08}, {"atom": "Ga50", "bonds_angstrom": {"Ga51": 2.403, "As57": 2.429, "As58": 2.445, "As42": 2.498}, "bond_angles_degrees": [106.0, 106.4, 108.7, 110.4, 112.4, 112.5], "iao_charge": -0.04, "iao_charge_in_the_clean_stack": 0.08}, {"atom": "Ga51", "bonds_angstrom": {"Ga36": 2.398, "Ga50": 2.403, "Ga33": 2.422}, "bond_angles_degrees": [112.1, 112.5, 112.6], "iao_charge": -0.05, "iao_charge_in_the_clean_stack": 0.08}, {"atom": "As48", "bonds_angstrom": {"Ga40": 2.421, "Ga35": 2.425, "Ga56": 2.432}, "bond_angles_degrees": [100.7, 101.6, 105.8], "iao_charge": -0.18, "iao_charge_in_the_clean_stack": -0.08}, {"atom": "As59", "bonds_angstrom": {"Ga67": 2.451, "Ga68": 2.459, "Ga52": 2.466}, "bond_angles_degrees": [97.4, 101.3, 102.7], "iao_charge": -0.16, "iao_charge_in_the_clean_stack": -0.08}, {"atom": "As62", "bonds_angstrom": {"Ga65": 2.442, "Ga72": 2.448, "Ga54": 2.454}, "bond_angles_degrees": [100.4, 102.8, 104.7], "iao_charge": -0.17, "iao_charge_in_the_clean_stack": -0.08}, {"atom": "O161", "bonds_angstrom": {"Hf116": 2.031, "Hf137": 2.156, "Hf160": 2.226}, "bond_angles_degrees": [93.4, 112.7, 146.3], "iao_charge": -0.79, "iao_charge_in_the_clean_stack": -0.8}], "distances_across_the_defect_angstrom": {"Ga36–Ga51": 2.4, "Ga50–Ga51": 2.4, "Ga33–Ga51": 2.42, "Ga36–Ga50": 3.99, "Ga36–Ga33": 4.0, "Ga33–Ga50": 4.01}, "new_bonds_angstrom": {"Ga33–Ga51": 2.42, "Ga36–Ga51": 2.4, "Ga50–Ga51": 2.4}, "broken_bonds_angstrom": {"As48–Ga51": 3.86, "Ga51–As59": 3.51, "Ga51–As62": 3.69, "O161–Hf189": 2.87, "Hf189–O204": 3.23}, "largest_move_of_a_host_atom_angstrom": {"within 5 Å": 2.44, "beyond": 0.49}, "localised_orbitals": [{"eV": 0.44, "spin": "both", "filling": 1.0, "share_on_the_near_atoms": 0.61, "largest_shares": {"Ga51": 0.12, "Ga36": 0.09, "As59": 0.09, "As62": 0.09}}, {"eV": 0.68, "spin": "both", "filling": 1.0, "share_on_the_near_atoms": 0.61, "largest_shares": {"Ga51": 0.12, "Ga50": 0.1, "As48": 0.1, "Ga36": 0.04}}], "included_correction_for_periodic_images_eV": 0.51, "near_atoms_angstrom": {"Ga51": [0.05, 0.03, 0.08], "Ga33": [-1.48, -1.28, -1.26], "Ga36": [1.35, 1.54, -1.25], "Ga50": [1.41, -1.33, 1.52], "As59": [-0.1, 2.49, 2.57], "As62": [-2.6, 0.19, 2.65], "As48": [-2.71, 2.73, 0.09], "As26": [2.74, 0.08, -2.78], "As25": [-0.08, -2.76, -2.78], "As42": [2.79, -2.78, 0.03], "As30": [-2.94, 0.05, -2.72], "As27": [0.0, 2.95, -2.72], "As46": [-2.86, -2.82, 0.06], "As57": [0.09, -2.85, 2.88], "As44": [2.89, 2.92, 0.04], "As58": [2.9, 0.0, 2.93], "Ga19": [-1.44, 1.47, -3.99], "Ga65": [-1.35, -1.31, 4.12], "Ga54": [-4.17, -1.33, 1.54], "Ga52": [1.37, 4.18, 1.54], "Ga68": [1.37, 1.43, 4.23], "Ga35": [-1.53, 4.3, -1.34], "Ga40": [-4.29, 1.58, -1.35], "Ga67": [-1.39, 4.02, 3.98], "Ga72": [-4.12, 1.39, 4.14], "Ga56": [-4.2, 4.21, 1.31], "Hf137": [-0.6, 4.86, 12.22], "O161": [1.18, -5.35, 12.67], "Hf116": [0.79, -3.65, 13.72], "Hf160": [3.3, -5.42, 13.33]}}, "change of HSE06's formation energy in a cell of twice the area, eV": 0.13, "higher_forms_without_the_electronic_search": {"r²SCAN": [{"eV_higher": 0.32, "net_spin_moment_mu_B": 0, "new_bonds_angstrom": {"Ga33–Ga36": 2.4, "Ga33–Ga50": 2.39, "Ga33–Ga51": 2.38}, "broken_bonds_angstrom": {"As25–Ga33": 3.88, "As30–Ga33": 3.72, "Ga33–As46": 3.77}}, {"eV_higher": 0.75, "net_spin_moment_mu_B": 0, "new_bonds_angstrom": {"Ga33–Ga50": 2.6, "Ga33–Ga51": 2.6, "Hf189–O204": 2.59}, "broken_bonds_angstrom": {"As25–Ga33": 3.09}}]}}], "to_add_to_HSE06's_formation_energies_eV": {"with As from GaAs that is in equilibrium with the element Ga": -0.93}, "agreement_of_the_functionals": {"formation_energies_of_one_sign": "7 of 7"}, "levels_in_a_second_code_eV": {"about": "Single points in VASP 6.6.1, at 600 eV in r²SCAN and 450 eV in HSE06, on the same structures, in the lowest of the spins tried and with no test of where the charge lies, with the same correction, and lined up with our DFT code's band edges by the middle of the clean cell's gap.", "r²SCAN": {"+3/+2": -0.27, "+3/+1": -0.45, "+2/+1": -0.62, "+1/0": 0.38, "+1/−1": 0.36, "0/−1": 0.34, "−1/−2": 1.05, "−1/−3": 0.83, "−2/−3": 0.62}}, "run_times": ["r²SCAN relaxation in our DFT code (215 atoms): 188 s on 16 vCPUs (AMD EPYC).", "search of the defect's forms with the learned potential PET-MAD, 2 runs (214 atoms): 193 to 235 s each on 16 vCPUs (AMD EPYC, Intel Xeon).", "r²SCAN single point with a search for lower states in our DFT code (215 atoms): 187 s on 32 vCPUs (AMD EPYC).", "r²SCAN rough single points on the proposed forms in our DFT code, 8 runs (214 atoms): 204 to 325 s each on 16 vCPUs (AMD EPYC, AMD EPYC 9755, Intel Xeon, Intel Xeon 6975P-C).", "r²SCAN relaxation in our DFT code, 64 runs (214 to 215 atoms): 13 to 50 s each on one H100.", "relaxations with a learned potential, and not DFT, 14 runs (214 atoms): 4 to 23 s each on one shared H100.", "r²SCAN single point with a search for lower states in our DFT code, 7 runs (214 atoms): 18 to 29 s each on one H100.", "HSE06 relaxation in our DFT code (215 atoms): 30 s on one H200.", "HSE06 single point with a search for lower states in our DFT code (215 atoms): 75 s on one H200.", "HSE06 relaxation in our DFT code, 22 runs (214 to 430 atoms): 22 to 211 s each on one H100.", "HSE06 single point with a search for lower states in our DFT code, 18 runs (214 atoms): 56 to 89 s each on one H100.", "HISS single point with a search for lower states in our DFT code, 7 runs (214 atoms): 73 to 85 s each on one H100.", "HISS single point with a search for lower states in our DFT code (215 atoms): 84 s on one H200.", "TASK single point with a search for lower states in our DFT code, 7 runs (214 atoms): 18 to 31 s each on one H100.", "TASK single point with a search for lower states in our DFT code (215 atoms): 180 s on 32 vCPUs (AMD EPYC)."]}